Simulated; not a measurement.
{"formula": "Mg48Si34O85(OH)62", "space_group": "Pm", "property": "the elastic constants, and the bulk, shear and Young's moduli, in a hybrid", "method": {"name": "small strains in a hybrid, starting from the crystal as relaxed in r²SCANh", "program": "dft", "run_in": "r²SCANh", "as_run": ["The DFT code strained the relaxed crystal in r²SCANh. Its stresses are corrected for a coarse k-mesh by runs of r²SCAN."], "in_general": "The crystal is strained slightly along each independent direction, in the hybrid that relaxed it and its own magnetic order. Each cell's atoms are relaxed on a coarse k-mesh, and r²SCAN's change of stress on a fine one corrects for that, except in a magnetic or correlated insulator, or where a strain nearly closes r²SCAN's gap. The moduli are Hill's means at 0 K. The DFT code relaxes the crystal and each strained cell's atoms, and gives the stresses. Our own scripts combine them and fit the constants."}, "notes": ["The DFT code strained the relaxed crystal in r²SCANh. Its stresses are corrected for a coarse k-mesh by runs of r²SCAN."], "caution": "Some of these results are doubtful; see the notes after them.", "structure": {"cell": {"a": 7.262, "b": 9.218, "c": 43.315, "beta": 91.34}, "sites": [["Mg", "1a", 0, 0, 0], ["Mg", "1a", -0.0019, 0, 0.2498], ["Mg", "1a", 0.022, 0, 0.1247], ["Mg", "1a", 0.8281, 0, 0.6263], ["Mg", "1a", 0.8351, 0, 0.5017], ["Mg", "1a", 0.86, 0, 0.7507], ["Mg", "1a", 0.9053, 0, 0.3765], ["Mg", "1a", 0.9332, 0, 0.8753], ["Mg", "1b", 0.017, 0.5, 0.0623], ["Mg", "1b", 0.0162, 0.5, 0.1871], ["Mg", "1b", 0.8267, 0.5, 0.5641], ["Mg", "1b", 0.8385, 0.5, 0.6885], ["Mg", "1b", 0.8553, 0.5, 0.4391], ["Mg", "1b", 0.8917, 0.5, 0.8131], ["Mg", "1b", 0.9507, 0.5, 0.3124], ["Mg", "1b", 0.9721, 0.5, 0.9375], ["Mg", "2c", -0.0101, 0.3341, 0.25], ["Mg", "2c", 0.0025, 0.3343, 1.0003], ["Mg", "2c", 0.0165, 0.1658, 0.0627], ["Mg", "2c", 0.0128, 0.1658, 0.1875], ["Mg", "2c", 0.0201, 0.3342, 0.125], ["Mg", "2c", 0.829, 0.3342, 0.626], ["Mg", "2c", 0.829, 0.1658, 0.5637], ["Mg", "2c", 0.8384, 0.1658, 0.6882], ["Mg", "2c", 0.8389, 0.3341, 0.5014], ["Mg", "2c", 0.8571, 0.3344, 0.7504], ["Mg", "2c", 0.864, 0.1659, 0.4389], ["Mg", "2c", 0.893, 0.1665, 0.8125], ["Mg", "2c", 0.8992, 0.3341, 0.376], ["Mg", "2c", 0.9333, 0.3352, 0.8753], ["Mg", "2c", 0.9565, 0.1659, 0.313], ["Mg", "2c", 0.9708, 0.1664, 0.9381], ["H", "1a", 0.1143, 0, 0.5456], ["H", "1a", 0.1185, 0, 0.6675], ["H", "1a", 0.1593, 0, 0.4243], ["H", "1a", 0.1642, 0, 0.7895], ["H", "1a", 0.2201, 0, 0.9147], ["H", "1a", 0.2376, 0, 0.2945], ["H", "1a", 0.2756, 0, 0.0395], ["H", "1a", 0.2815, 0, 0.1665], ["H", "1a", 0.5634, 0, 0.5855], ["H", "1a", 0.5813, 0, 0.7118], ["H", "1a", 0.589, 0, 0.4575], ["H", "1a", 0.6449, 0, 0.836], ["H", "1a", 0.6732, 0, 0.3317], ["H", "1a", 0.6983, 0, 0.9606], ["H", "1a", 0.7256, 0, 0.2044], ["H", "1a", 0.735, 0, 0.0826], ["H", "1b", 0.1119, 0.5, 0.6065], ["H", "1b", 0.127, 0.5, 0.4848], ["H", "1b", 0.134, 0.5, 0.7284], ["H", "1b", 0.1978, 0.5, 0.8529], ["H", "1b", 0.1828, 0.5, 0.3573], ["H", "1b", 0.2562, 0.5, 0.9761], ["H", "1b", 0.2642, 0.5, 0.2311], ["H", "1b", 0.2843, 0.5, 0.1029], ["H", "1b", 0.5674, 0.5, 0.6486], ["H", "1b", 0.5692, 0.5, 0.5221], ["H", "1b", 0.6051, 0.5, 0.7749], ["H", "1b", 0.6175, 0.5, 0.3941], ["H", "1b", 0.6681, 0.5, 0.8973], ["H", "1b", 0.6956, 0.5, 0.2649], ["H", "1b", 0.7242, 0.5, 0.0217], ["H", "1b", 0.7357, 0.5, 0.1435], ["H", "2c", 0.2217, 0.3267, 0.9147], ["H", "2c", 0.2262, 0.3279, 0.2948], ["H", "2c", 0.2562, 0.1708, 0.9783], ["H", "2c", 0.2768, 0.3266, 0.0418], ["H", "2c", 0.2643, 0.1779, 0.2305], ["H", "2c", 0.2807, 0.3242, 0.1674], ["H", "2c", 0.2842, 0.1745, 0.1047], ["H", "2c", 0.5702, 0.1761, 0.5213], ["H", "2c", 0.5637, 0.325, 0.5839], ["H", "2c", 0.5671, 0.1739, 0.6465], ["H", "2c", 0.5799, 0.3272, 0.7092], ["H", "2c", 0.589, 0.3218, 0.4583], ["H", "2c", 0.6051, 0.1703, 0.7727], ["H", "2c", 0.6293, 0.1715, 0.3939], ["H", "2c", 0.6436, 0.3267, 0.8363], ["Si", "2c", 0.2083, 0.1657, 0.6069], ["Si", "2c", 0.2106, 0.3345, 0.5466], ["Si", "2c", 0.2148, 0.3343, 0.6673], ["Si", "2c", 0.2229, 0.165, 0.4866], ["Si", "2c", 0.2306, 0.1655, 0.7275], ["Si", "2c", 0.2461, 0.336, 0.427], ["Si", "2c", 0.256, 0.3354, 0.7873], ["Si", "2c", 0.3001, 0.1646, 0.8468], ["Si", "2c", 0.2943, 0.1661, 0.3676], ["Si", "2c", 0.5652, 0.1647, 0.9031], ["Si", "2c", 0.5611, 0.334, 0.3217], ["Si", "2c", 0.6059, 0.3354, 0.9626], ["Si", "2c", 0.6078, 0.1642, 0.2623], ["Si", "2c", 0.6273, 0.1654, 0.0224], ["Si", "2c", 0.6292, 0.3348, 0.2027], ["Si", "2c", 0.6384, 0.3344, 0.0825], ["Si", "2c", 0.6392, 0.1655, 0.1427], ["O", "1a", -0.0171, 0, 0.5442], ["O", "1a", -0.013, 0, 0.6674], ["O", "1a", 0.0288, 0, 0.4208], ["O", "1a", 0.0329, 0, 0.7905], ["O", "1a", 0.0879, 0, 0.9147], ["O", "1a", 0.1059, 0, 0.295], ["O", "1a", 0.1443, 0, 0.041], ["O", "1a", 0.1499, 0, 0.1674], ["O", "1a", 0.2903, 0, 0.6053], ["O", "1a", 0.306, 0, 0.4854], ["O", "1a", 0.3112, 0, 0.7248], ["O", "1a", 0.3677, 0, 0.8386], ["O", "1a", 0.3664, 0, 0.37], ["O", "1a", 0.4971, 0, 0.9112], ["O", "1a", 0.5233, 0, 0.2635], ["O", "1a", 0.5569, 0, 0.1446], ["O", "1a", 0.5465, 0, 0.0252], ["O", "1a", 0.6949, 0, 0.5843], ["O", "1a", 0.7126, 0, 0.7101], ["O", "1a", 0.7207, 0, 0.4577], ["O", "1a", 0.777, 0, 0.836], ["O", "1a", 0.8049, 0, 0.3314], ["O", "1a", 0.8297, 0, 0.9599], ["O", "1a", 0.8568, 0, 0.2064], ["O", "1a", 0.8665, 0, 0.0831], ["O", "1b", -0.0042, 0.5, 0.4826], ["O", "1b", 0.0026, 0.5, 0.7289], ["O", "1b", 0.0663, 0.5, 0.8523], ["O", "1b", 0.0511, 0.5, 0.3576], ["O", "1b", 0.1249, 0.5, 0.9778], ["O", "1b", 0.1324, 0.5, 0.231], ["O", "1b", 0.1528, 0.5, 0.1042], ["O", "1b", 0.2931, 0.5, 0.5452], ["O", "1b", 0.2963, 0.5, 0.6653], ["O", "1b", 0.3349, 0.5, 0.783], ["O", "1b", 0.3304, 0.5, 0.4268], ["O", "1b", 0.4871, 0.5, 0.3207], ["O", "1b", 0.5268, 0.5, 0.967], ["O", "1b", 0.5462, 0.5, 0.2045], ["O", "1b", 0.5568, 0.5, 0.0847], ["O", "1b", 0.6988, 0.5, 0.6472], ["O", "1b", 0.7008, 0.5, 0.5212], ["O", "1b", 0.7364, 0.5, 0.7731], ["O", "1b", 0.7492, 0.5, 0.3938], ["O", "1b", 0.7996, 0.5, 0.8982], ["O", "1b", 0.8262, 0.5, 0.2682], ["O", "1b", 0.8557, 0.5, 0.0216], ["O", "1b", 0.8672, 0.5, 0.1447], ["O", "1b", 0.9803, 0.5, 0.6058], ["O", "2c", -0.0108, 0.1661, 0.606], ["O", "2c", -0.0084, 0.3342, 0.5446], ["O", "2c", -0.0042, 0.3337, 0.6675], ["O", "2c", 0.0042, 0.1654, 0.4832], ["O", "2c", 0.0118, 0.1665, 0.7288], ["O", "2c", 0.0284, 0.3359, 0.4217], ["O", "2c", 0.0379, 0.3335, 0.79], ["O", "2c", 0.0791, 0.1722, 0.3587], ["O", "2c", 0.0843, 0.1675, 0.8532], ["O", "2c", 0.0901, 0.3315, 0.9151], ["O", "2c", 0.0947, 0.3331, 0.2946], ["O", "2c", 0.1244, 0.1667, 0.9781], ["O", "2c", 0.133, 0.1689, 0.2309], ["O", "2c", 0.1451, 0.3324, 0.0414], ["O", "2c", 0.1492, 0.3319, 0.1675], ["O", "2c", 0.1526, 0.1678, 0.1044], ["O", "2c", 0.2912, 0.2583, 0.5782], ["O", "2c", 0.2937, 0.2423, 0.6381], ["O", "2c", 0.2981, 0.2406, 0.5185], ["O", "2c", 0.3051, 0.2582, 0.6981], ["O", "2c", 0.3146, 0.2599, 0.4592], ["O", "2c", 0.3261, 0.2394, 0.7581], ["O", "2c", 0.3562, 0.267, 0.8179], ["O", "2c", 0.3453, 0.2425, 0.4005], ["O", "2c", 0.4337, 0.2223, 0.8748], ["O", "2c", 0.4289, 0.2468, 0.3443], ["O", "2c", 0.5073, 0.2678, 0.9318], ["O", "2c", 0.5104, 0.2627, 0.2882], ["O", "2c", 0.5339, 0.2383, 0.9914], ["O", "2c", 0.5388, 0.2369, 0.2297], ["O", "2c", 0.5507, 0.2598, 0.0513], ["O", "2c", 0.553, 0.2613, 0.1706], ["O", "2c", 0.557, 0.2401, 0.1111], ["O", "2c", 0.6953, 0.3322, 0.5841], ["O", "2c", 0.6987, 0.1676, 0.6469], ["O", "2c", 0.7016, 0.1681, 0.5212], ["O", "2c", 0.7116, 0.3326, 0.7097], ["O", "2c", 0.7202, 0.3311, 0.4579], ["O", "2c", 0.7368, 0.1666, 0.7728], ["O", "2c", 0.7609, 0.1668, 0.3943], ["O", "2c", 0.7751, 0.3316, 0.8356], ["O", "2c", 0.7816, 0.1675, 0.8972], ["O", "2c", 0.7767, 0.328, 0.3302], ["O", "2c", 0.8243, 0.3336, 0.9603], ["O", "2c", 0.8257, 0.164, 0.2674], ["O", "2c", 0.8463, 0.1663, 0.0215], ["O", "2c", 0.848, 0.3347, 0.2059], ["O", "2c", 0.8583, 0.1658, 0.1444], ["O", "2c", 0.8576, 0.3339, 0.083]], "relaxed_in": "r²SCANh", "starting_structure": "a measured one from the Crystallography Open Database"}, "values": {"bulk_modulus_in_GPa": null, "shear_modulus_in_GPa": null, "Young's_modulus_in_GPa": null}, "notes_on_the_results": {"notes": ["Stiffness: a strain of about 1% moves atoms by up to 0.17 Å, too far for the stresses to be taken as linear in it, so there are no reliable elastic constants. The crystal is very soft along that motion, or unstable. Atoms of the site O75 move furthest, one of them roughly along [1−20], under the strain ε₂ = −1%, ε₄ = +1.5% (x along a and y in the plane of a and b).", "A linear fit to the stresses all the same gives, in GPa, C₁₁ = 82.0, C₁₂ = 14.9, C₁₃ = 18.0, C₂₂ = 220, C₂₃ = 62.9, C₃₃ = 201, C₄₄ = 71.6, C₅₅ = 20.8, C₆₆ = 16.7, C₁₅ = 2.8, C₂₅ = −0.1, C₃₅ = 0.7, C₄₆ = −4.2 (atoms relaxed under strains of about 1%, x along a and y in the plane of a and b). Hill's mean of those gives a bulk modulus of 67.9 GPa and a shear modulus of 40.3 GPa. These numbers may be far off, and don't count as results."]}, "run_times": {"this_calculation": ["r²SCAN relaxation in a fixed cell for the elastic constants, 9 runs (291 atoms, 12 k-points): from 12 min (7 steps) to 35 min (8 steps) on 16 vCPUs, summing to 3.3 h.", "r²SCANh relaxation in a fixed cell for the elastic constants, 8 runs (291 atoms, 2 k-points): from 3.8 min to 10 min (both of those: 7 steps) on 32 vCPUs, summing to 49 min.", "r²SCAN single point for the elastic constants, 16 runs (291 atoms): from 28 s (2 k-points) to 4.4 min (12 k-points) on 16 vCPUs, summing to 35 min.", "Together these used 88 vCPU-hours."]}}